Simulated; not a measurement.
{"formula": "ScMoFe", "space_group": "Imma", "property": "relaxed structure and formation energy", "method": {"name": "r²SCAN", "program": "dft", "known_error": "On magnetic metals in our tests, it missed measured formation enthalpies by 0.08 eV per atom and volumes by 2% on average. Its competing phases and elements may have used any of our builds. Put on one zero, their energies agreed within 0.13 meV per atom in nine of ten, but about one magnetic run in fifty ended in another state."}, "notes": ["A learned potential took the relaxation's first steps, and DFT finished it. No distortion of lower symmetry was looked for, except any that an order of spins or orbitals brings, so the crystal may be unstable against one.", "The hull is built from a list of measured and predicted phases of these elements, in the same method. Most of those were relaxed by a learned potential and then loosely by DFT, which in a few left the potential's cell as it was.", "In our tests the cohesive energies of 22 transition metals missed by 0.4 eV per atom on average, and a compound carries its elements' errors in proportion.", "The states at the Fermi level are averaged over about 0.1 eV.", "The formation energy is relative to hcp Sc (ferromagnetic in r²SCAN, unlike the real metal; the moments lower that metal by about 40 meV per Sc atom), bcc Mo and ferromagnetic bcc Fe.", "Our list of phases has no other structure of this formula, so none was compared.", "r²SCAN puts the magnetic metals Cr, Fe and Co too low in energy beside many of their compounds, so one that has been made can seem unstable, most of all where that element is among its competing phases. In our tests, the formation energies of CoSb, Co₂P, Zr₂Co, HfCo₂, FeGe, FeSi and Cr₃Si lay about 0.1 to 0.2 eV per atom above measured ones, but those of Pt's alloys with Cr or Fe (CrPt₃, FePt, FePt₃ and Fe₃Pt) lay about as far below.", "r²SCAN can give a metal moments that are too large, or that the real one lacks, and can choose the wrong order."], "values": {"formation_energy_eV_per_atom": -0.001, "energy_above_hull_meV_per_atom": 81, "cohesive_energy_eV_per_atom": 4.78, "band_gap_eV": 0.0, "states_at_fermi_level_per_eV_per_atom": 0.87, "unenhanced_sommerfeld_coefficient_mJ_per_K2_per_mol_of_atoms": 2.05, "density_g_per_cm3": 6.62, "volume_Å3_per_atom": 16.44, "magnetic_order": "antiferromagnetic", "kind_of_order_is_decided_in_this_method": true, "net_moment_μB_per_formula_unit": 0.0, "dimensions_of_bonding": 3, "is_polar": false, "nearest_neighbours_Å": {"Mo–Mo": 2.56, "Mo–Fe": 2.6, "Sc–Fe": 3.02}, "neighbours": {"Sc": "6 Fe (4 at 3.02 and 2 at 3.05 Å), 6 Mo at 3.05 Å and 4 Sc (2 at 3.15 and 2 at 3.21 Å)", "Mo": "2 Mo at 2.56 Å, 4 Fe at 2.60 Å and 6 Sc at 3.05 Å [icosahedron]", "Fe": "4 Mo at 2.60 Å, 2 Fe at 2.61 Å and 6 Sc (4 at 3.02 and 2 at 3.05 Å) [icosahedron]"}, "lowest_mixture_of_other_formulas": [{"formula": "ScFe2", "space_group": "Fd-3m", "share_of_atoms": 0.5, "formation_energy_eV_per_atom": -0.164, "structure_is_from": "the Materials Project"}, {"formula": "Mo", "share_of_atoms": 0.333}, {"formula": "Sc", "share_of_atoms": 0.167}], "energy_above_that_mixture_meV_per_atom": 81}, "structure": {"cell": {"a": 5.125, "b": 5.227, "c": 7.364}, "sites": [["Sc", "4e", 0, 0.25, 0.6262], ["Mo", "4c", 0.25, 0.25, 0.25], ["Fe", "4a", 0, 0, 0]], "relaxed_in": "r²SCAN", "before_relaxation": {"source": "a calculated one from the Alexandria database", "space_group": "Imma", "cell": {"a": 5.143, "b": 5.22, "c": 7.197}, "sites": [["Sc", "4e", 0, 0.25, 0.6282], ["Mo", "4c", 0.25, 0.25, 0.25], ["Fe", "4a", 0, 0, 0]]}}, "run_times": {"relaxation_and_ground_state": ["The learned potential PET-OMat, first guess at the structure, which DFT may not use (6 atoms): 7 s on 4 vCPUs (Intel Xeon).", "r²SCAN single point, 11 runs: from 9 s (6 atoms, 7×7×7 k-mesh, light settings) to 55 s (12 atoms, 192 k-points, spin-polarised, light settings) on 4 vCPUs (Intel Xeon), summing to 4.8 min.", "r²SCAN single point, 8 runs (spin-polarised): from 11 s to 30 s (both of those: 12 atoms, 192 k-points, light settings) on 16 vCPUs, summing to 2.2 min.", "r²SCAN relaxation, 4 runs (spin-polarised): from 15 s (12 atoms, 200 k-points, 5 steps) to 54 s (12 atoms, 480 k-points, 5 steps) on 16 vCPUs, summing to 1.9 min.", "r²SCAN single point, 3 runs (6 atoms, spin-polarised, light settings): from 34 s (7×7×7 k-mesh) to 68 s (384 k-points) on 4 vCPUs (Intel Xeon), summing to 2.7 min.", "r²SCAN single point with band energies (12 atoms, 480 k-points, bands at 215 k-points, spin-polarised): 62 s on 16 vCPUs (Intel Xeon).", "Together these used 1.9 vCPU-hours."]}}